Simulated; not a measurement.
{"formula": "Cs3SbO3", "space_group": "P2_13", "property": "electronic permittivity and Born charges", "method": {"name": "HSE06 perturbation theory, with the ions held, on the structure from r²SCAN+rVV10", "program": "dft", "known_error": "In our tests of HSE06 on 19 crystals without moments, the electronic permittivity was typically 2% from the measured one, and at worst 35% too low."}, "notes": ["The indices and the reflectance, at normal incidence, hold well below the gap and above the vibrations, and the polarisability is by Clausius and Mossotti's relation.", "Tensors have x along a and y in the plane of a and b, and a Born tensor is that of the atom at its site's listed position, with a row for each direction of the field. An element's sites are numbered in the structure's order.", "The structure's stability wasn't tested in HSE06.", "The values leave out spin–orbit coupling.", "The remaining notes are on the crystal's structure and ground state.", "The gap in r²SCAN+rVV10 is typically 20 to 30% too narrow, by our tests."], "caution": "Some of these results are doubtful; see the notes after them.", "structure": {"cell": {"a": 9.078}, "sites": [["Cs", "4a", 0.02, 0.02, 0.02], ["Cs", "4a", 0.2736, 0.2736, 0.2736], ["Cs", "4a", 0.7779, 0.7779, 0.7779], ["Sb", "4a", 0.5046, 0.5046, 0.5046], ["O", "12b", 0.0057, 0.2062, 0.4595]], "relaxed_in": "r²SCAN+rVV10", "starting_structure": "a measured one from the Crystallography Open Database"}, "values": {"electronic_permittivity": 3.16, "refractive_index": 1.78, "principal_refractive_indices": [1.776, 1.776, 1.776], "birefringence": 0.0, "reflectance_below_the_gap": 0.078, "electronic_polarisability_Å3_per_formula_unit": 18.7, "electronic_permittivity_tensor": [[3.16, 0, 0], [0, 3.16, 0], [0, 0, 3.16]], "born_charges_e": [{"site": "Cs1", "mean": 1.47, "tensor": [[1.47, -0.03, 0.04], [0.04, 1.47, -0.03], [-0.03, 0.04, 1.47]]}, {"site": "Cs2", "mean": 1.31, "tensor": [[1.31, -0.02, 0.01], [0.01, 1.31, -0.02], [-0.02, 0.01, 1.31]]}, {"site": "Cs3", "mean": 1.26, "tensor": [[1.26, -0.12, -0.13], [-0.13, 1.26, -0.12], [-0.12, -0.13, 1.26]]}, {"site": "Sb", "mean": 1.81, "tensor": [[1.81, -0.21, -0.17], [-0.17, 1.81, -0.21], [-0.21, -0.17, 1.81]]}, {"site": "O", "mean": -1.95, "tensor": [[-1.53, -0.28, 0.07], [0.07, -2.86, 0.07], [0.03, 0.39, -1.47]]}]}, "ground_state": {"method": "r²SCAN+rVV10", "program": "dft", "energy_above_hull_meV_per_atom": 0, "magnetic_order": "none"}, "notes_on_the_results": {"notes": ["Those differ slightly, which adds to the error of any difference between the runs, and can by itself fail a check.", "The field's k-mesh was a little too coarse. So HSE06's response is corrected by two thirds of the change that r²SCAN shows from that mesh to a converged one, since HSE06's electronic permittivity changed by about that share in our tests. Uncorrected, the mean electronic permittivity is 3.11.", "The remaining notes are on the crystal's structure and ground state.", "Learned potentials relaxed some other structures of this formula and put them higher, and DFT didn't calculate them, so one may still be lower."]}, "run_times": {"this_property": ["HSE06 single point (28 atoms, 4 k-points): 13 s on 16 vCPUs (Intel Xeon).", "HSE06 DFPT permittivity and Born charges with their ground state (28 atoms, 4 k-points): 5.0 min on 32 vCPUs (AMD EPYC).", "r²SCAN DFPT permittivity and Born charges with their ground state (28 atoms, 4 k-points): 70 s on 16 vCPUs (AMD EPYC).", "r²SCAN DFPT permittivity and Born charges with their ground state (28 atoms, 3×3×3 k-mesh, further k-points of its own for the field's response): 22 s on 16 vCPUs (AMD EPYC).", "Together these used 3.2 vCPU-hours."]}}